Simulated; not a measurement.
{"formula": "Gd3ScO6", "space_group": "R-3", "property": "surface energy and band edges", "of": {"face": "(1 1 -2 0)", "termination": "half a plane of Gd, with O at 0.51 Å beneath it as cut"}, "method": {"name": "r²SCAN on a slab, with HSE06 for the band edges that are marked so", "program": "dft", "known_error": "Magnets with a gap are untested, and on ten faces of other crystals ionisation energies were on average 0.8 eV too low in r²SCAN and 0.4 eV off in HSE06, and up to 1.7 and 1.1 too low."}, "notes": ["The slab was started in the crystal's magnetic order, and no other was tried at the face.", "The band edges are the crystal's own, and leave out the face's states in the gap.", "The moments are sizes, for each element's outermost atoms, however deep those lie. Each is within a sphere whose radius is about 0.4 of its atom's shortest bond, so a change in that bond at the face changes the value by that alone.", "The cut leaves half of one plane on each side, and a face that ends in a whole plane can have very different values.", "The cut breaks 19.6 Gd–O (2.29 to 2.37 Å) bonds per nm², for the two new faces together.", "The slab's atoms weren't shaken in DFT, so any distortion that orders the orbitals at the face may have been missed. In our tests with a U on six faces whose ions have a choice of orbitals, shaking lowered two surface energies, by 12 and 23%.", "The slab is bare and stoichiometric. A learned potential (PET-OMat, with Tb for Gd) chose its cut and starting positions, from which r²SCAN relaxed it, with its middle held. A reconstruction may have been missed.", "The remaining notes are on the crystal's structure and ground state.", "The gap in r²SCAN is typically 20 to 30% too narrow, by our tests.", "r²SCAN can choose the wrong magnetic order, or give one to a crystal that really has none."], "caution": "Some of these results are doubtful; see the notes after them.", "values": {"surface_energy_J_per_m2": 1.66, "ionisation_energy_eV": 3.61, "electron_affinity_eV": -0.98, "ionisation_energy_hse06_eV": 4.24, "electron_affinity_hse06_eV": -1.62, "gap_at_face_eV": 2.37, "filled_surface_states_above_valence_top_eV": 0.11, "empty_surface_states_below_conduction_bottom_eV": 2.11, "tensile_surface_stress_averaged_over_directions_N_per_m": 0.4, "outer_atoms_move_out_from_slab_middle_A": {"Gd": -0.24}, "moment_within_spheres_of_topmost_atoms_μB": {"Gd": 6.69}, "their_moment_within_spheres_in_the_crystal_μB": {"Gd": 6.84}}, "structure": {"cell": {"a": 9.583, "c": 11.069}, "sites": [["Gd", "18f", 0.0408, 0.2669, 0.2057], ["Sc", "3a", 0, 0, 0], ["Sc", "3b", 0, 0, 0.5], ["O", "18f", 0.0277, 0.1845, 0.8814], ["O", "18f", 0.0281, 0.2074, 0.404]], "relaxed_in": "r²SCAN", "starting_structure": "a guess, made by putting other elements into another crystal's structure, and relaxing or resizing it with learned potentials", "slab": {"atoms": 100, "thickness_A": 24.0, "surface_cell": {"a": 6.65, "b": 9.22, "gamma": 93.2}}}, "ground_state": {"method": "r²SCAN", "program": "dft", "energy_above_hull_meV_per_atom": 0, "magnetic_order": "antiferromagnetic"}, "notes_on_the_results": {"notes": ["The lowest of the face's empty states lies only 1.13 eV under the vacuum level, and so may reach well outside the face.", "Another cut of this face, which the learned potential puts about as low or lower, wasn't calculated to the end or failed a check."]}, "run_times": {"this_property": ["The learned potential PET-OMat, first guess at the structure, which DFT may not use (20 atoms): 15 s on 4 vCPUs (AMD EPYC).", "The learned potential PET-OMat, screening and relaxations of candidate slabs, 6 runs: from 17 s (at most 96 atoms) to 3.4 min (at most 96 atoms, 12 faces) on 16 vCPUs, summing to 13 min.", "r²SCAN relaxation in a fixed cell, 6 runs (spin-polarised, cell with vacuum): from 2.1 min (60 atoms, 6 k-points, 7 steps) to 9.5 min (160 atoms, 3 k-points, 7 steps) on 16 vCPUs (AMD EPYC), summing to 32 min.", "r²SCAN single point, 17 runs (spin-polarised): from 13 s (20 atoms, 4×4×4 k-mesh) to 10 min (100 atoms, 12 k-points, cell with vacuum) on 16 vCPUs (AMD EPYC), summing to 61 min.", "r²SCAN single point (20 atoms, 48 k-points, spin-polarised): 61 s on 4 vCPUs (AMD EPYC).", "r²SCAN single point, 2 runs (spin-polarised, cell with vacuum): 9.1 min (60 atoms, 81 k-points) and 48 min (100 atoms, 54 k-points) on 32 vCPUs.", "r²SCAN single point with band energies, 3 runs (spin-polarised, cell with vacuum): from 8.7 min (100 atoms, 12 k-points, bands at 17 k-points) to 12 min (160 atoms, 4 k-points, bands at 11 k-points) on 16 vCPUs (AMD EPYC), summing to 33 min.", "r²SCAN single point with band energies, 2 runs (20 atoms, bands at 1 k-point, spin-polarised): 21 s (3×3×3 k-mesh) and 25 s (32 k-points) on 4 vCPUs (AMD EPYC).", "HSE06 single point with band energies (20 atoms, 3×3×3 k-mesh, bands at 3 k-points, spin-polarised): 71 s on 16 vCPUs (AMD EPYC).", "HSE06 single point, 3 runs (spin-polarised, cell with vacuum): from 60 min (60 atoms, 4 k-points) to 4.1 h (80 atoms, 4 k-points) on 32 vCPUs, summing to 8.4 h.", "Together these used 338 vCPU-hours.", "These runs were for 5 cuts of its faces together."]}}